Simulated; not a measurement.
{"formula": "BaZnF4", "space_group": "Cmc2_1", "property": "relaxed structure and ground state", "method": {"name": "rev-vdW-DF2", "program": "VASP 6.6.1", "in_general": "The crystal is relaxed with density functional theory in VASP, a plane-wave PAW code, using rev-vdW-DF2, a nonlocal van der Waals functional, with spin. DFT starts from a learned potential's guess (PET-MAD or PET-OMat) where that lies near the starting structure, and from the starting structure too where the guess goes far. A few collinear magnetic orders are tried wherever a moment survives, and the relaxation keeps the starting symmetry unless such an order lowers it. All this is at 0 K, for perfectly ordered crystals, without zero-point energy, spin–orbit coupling or a Hubbard U. VASP gives the energies, forces and stresses, and our own optimiser moves the atoms and the cell, with the stress corrected for the finite cutoff."}, "structure": {"cell": {"a": 4.236, "b": 14.551, "c": 5.84}, "sites": [["Ba", "4a", 0, 0.1469, 0], ["Zn", "4a", 0, 0.4119, 0.038], ["F", "4a", 0, 0.0775, 0.5511], ["F", "4a", 0, 0.3002, 0.2414], ["F", "4a", 0, 0.3307, 0.7658], ["F", "4a", 0, 0.4701, 0.3682]], "relaxed_in": "rev-vdW-DF2", "starting_structure": "a measured one from the Crystallography Open Database", "before_relaxation": {"space_group": "Cmc2_1", "cell": {"a": 4.204, "b": 14.573, "c": 5.848}, "sites": [["Ba", "4a", 0, 0.1474, 0], ["Zn", "4a", 0, 0.413, 0.037], ["F", "4a", 0, 0.0807, 0.5455], ["F", "4a", 0, 0.3022, 0.2374], ["F", "4a", 0, 0.3336, 0.7662], ["F", "4a", 0, 0.4712, 0.3626]]}}, "values": {"volume_Å3_per_atom": 15.0, "density_g_per_cm3": 5.14, "formation_energy_eV_per_atom": -3.231, "band_gap_eV": 4.66, "least_direct_gap_eV": 4.66, "magnetic_order": "none"}, "measured": ["Measured at 290 K: a = 4.204 Å, b = 14.573 Å and c = 5.848 Å (Posse et al., Acta Crystallographica B, 2009; COD 2104455). The relaxed volume is 0.5% larger. In the measured cell, the relaxed fractional coordinates put every atom within 0.05 Å of its measured place."], "notes_on_the_results": {"notes": ["Relaxed BaZnF₄: space group Cmc2_1, 12 atoms in the primitive cell, 15.00 Å³ per atom, 5.14 g/cm³", "Neighbours: Ba has 11 F at 2.64 to 3.37 Å [2 more F at 3.97 Å]. Zn has 6 F at 1.98 to 2.13 Å [ZnF₆ octahedron, angles 78 to 97°]. F1 has 2 Zn at 2.13 Å (171° apart) and 3 Ba (1 at 2.81, 1 at 3.28 and 1 at 3.37 Å). F2 has 1 Zn at 2.01 Å and 3 Ba (1 at 2.64 and 2 at 2.71 Å). F3 has 1 Zn at 1.98 Å and 3 Ba (2 at 2.65 and 1 at 3.00 Å). F4 has 2 Zn at 1.98 and 2.11 Å (144° apart) and 2 Ba at 2.82 Å. The shortest Ba–Zn distance is 3.54 Å and Zn–Zn 3.89 Å.", "Formation energy: −3.231 eV per atom, from bcc Ba (space group Im-3m), hcp Zn (space group P6_3/mmc) and F₂ molecules.", "Magnetism: no moments survive from a start with parallel spins.", "Band gap (rev-vdW-DF2): 4.66 eV, direct, at Γ. The valence bands are as high at a point near k = (0.4, 0, 0), to within 0.01 eV. Here k is in the reciprocal axes of the conventional cell."]}, "run_times": {"this_calculation": ["VASP, rev-vdW-DF2 single point, 2 runs (12 atoms): 64 s (36 k-points, spin-polarised, light settings) and 66 s (135 k-points) on 16 vCPUs.", "The learned potential PET-OMat, finite-difference Hessian to precondition DFT's relaxation (12 atoms): 10 s on 4 vCPUs (Intel Xeon).", "VASP, rev-vdW-DF2 relaxation (12 atoms, 36 k-points, 4 steps): 3.3 min on 16 vCPUs (Intel Xeon).", "VASP, rev-vdW-DF2 single point with band energies (12 atoms, 48 k-points, bands at 117 k-points): 2.6 min on 16 vCPUs (AMD EPYC).", "Together these used 2.2 vCPU-hours."]}}